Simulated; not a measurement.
{"formula": "As2Se3", "space_group": "C2/m", "property": "a dopant's or impurity's charge states, levels and formation energy", "of": {"defect": "Cu on As's site", "site": ["As", "4i", 0.2954, 0, 0.8623]}, "series": ["Guests on As's site in As2Se3 (C2/m)", "Cu on As's site in different crystals"], "results": {"r²SCAN+rVV10": {"method": {"name": "r²SCAN+rVV10 supercell at one k-point, searched from several starting structures in PBEsol, corrected for its size, and set against HSE06's band edges, with the energies of the states that are stable or nearly so from a larger supercell of 100 atoms at four k-points", "program": "VASP 6.6.1 for the supercells and the alignment of the band edges, and our DFT code for the host's permittivities, gap in HSE06 and competing phases, with our own scripts for the search, the relaxations and the size correction", "known_error": "As it's run here, against 45 measured levels of 3d metals on a site (19 in Si or Ge), this method was 0.21 eV off on average, or 17% of the gap (101% at worst), and mostly too high, where guessing mid-gap is 24% off. Any that it didn't find in the gap (8) count as at its edge. That missed our pass mark, since it often mistook the change from one guest to another. As it's run here, 30 levels of 3d metals were 0.19 eV from measured ones on average, or 22% of their mean depth, and mostly too high. Any that it didn't find in the gap (1) count as at its edge. For impurities of all sorts it missed our pass mark in Ge, since it lacked over a fifth of the levels and it often mistook the change from one guest to another: 29 levels were 24% of the gap off on average, and mostly too high. The tests of the method as it's run here weren't blind: the calculation, and our rules for which values count, were refined after results on those cases had been seen, though nothing was fitted to them. With earlier builds and no larger supercell, a blind test passed our mark on 28 levels of Ti to Cu, nearly all in tetrahedral semiconductors, whose depths were 0.18 eV from measured ones on average (21% of the mean depth), though both in gaps of over 3.5 eV were 0.8 eV too high. Formation energies were checked only for 8 interstitial 3d metals in Si, and were 0.43 eV (16%) from measured ones on average, and mostly too low.", "formation_energies": "They are VASP's, all shifted by under 0.01 eV, which is our DFT code's difference from it on single points at a charge of −1, each with its own elements. That is because VASP's PAW files here are lighter."}, "values": {"host_band_gap_in_HSE06_eV": 1.06, "stable_charges": [2, 0, -1, -2, -4], "further_charges_may_be_stable": true, "transition_levels": [{"charges": "+2/0", "above_valence_band_eV": 0.16, "below_conduction_band_eV": 0.9}, {"charges": "0/-1", "below_conduction_band_eV": 0.84}, {"charges": "-1/-2", "above_valence_band_eV": 0.59, "below_conduction_band_eV": 0.47}, {"charges": "-2/-4", "above_valence_band_eV": 0.94, "below_conduction_band_eV": 0.12}], "formation_energy_with_fermi_level_at_valence_band_top_eV": {"+3": 0.62, "+2": 0.51, "0": 0.83, "-1": 1.06, "-2": 1.65, "-3": 2.91, "-4": 3.54}, "formation_energy_with_fermi_level_in_mid_gap_eV": 0.53, "growth_for_these_energies": {"favours_the_defect": "most", "chemical_potentials_from_elements_at_0_K_eV": {"Cu": -0.47, "As": -0.31}, "in_equilibrium_with": ["elemental Se", "solid Cu₉As₄Se₁₂ (structure from our own calculations)"]}, "unpaired_electrons": {"+2": 0, "0": null, "-1": 1, "-2": 0, "-4": 0}}, "bader_charges": {"method": "Bader's partition of r²SCAN+rVV10's density in our DFT code, on VASP's structures and spins, in units of e. They are usually much smaller than formal charges.", "by_the_cell's_charge": {"+2": {"guest": 0.43, "atom_that_it_replaces": 0.66, "nearest_neighbours": [{"element": "Se", "count": 4, "mean_charge": -0.3, "in_the_perfect_crystal": -0.4}]}, "0": {"guest": 0.57, "atom_that_it_replaces": 0.66, "nearest_neighbours": [{"element": "Se", "count": 5, "mean_charge": -0.39, "in_the_perfect_crystal": -0.4}]}, "−1": {"guest": 0.52, "atom_that_it_replaces": 0.66, "nearest_neighbours": [{"element": "Se", "count": 4, "mean_charge": -0.44, "in_the_perfect_crystal": -0.39}]}, "−2": {"guest": 0.41, "atom_that_it_replaces": 0.66, "nearest_neighbours": [{"element": "Se", "count": 4, "mean_charge": -0.47, "in_the_perfect_crystal": -0.39}]}, "−4": {"guest": 0.4, "atom_that_it_replaces": 0.66, "nearest_neighbours": [{"element": "Se", "count": 4, "mean_charge": -0.51, "in_the_perfect_crystal": -0.39}]}}}, "second_code": {"method": "Our DFT code repeated the stable states in r²SCAN+rVV10 as single points on VASP's structures and spins, with its own PAW files and its own energies of the elements. It then searched each for a lower electronic state, with the spin free and the atoms held. The structures, the band edges, any change in a larger supercell and any hydrogen-like estimate are taken from the first calculation, so those aren't checked.", "levels_above_valence_band": {"(+2/0)": {"VASP_eV": 0.16, "difference_as_percent_of_the_gap": 0.9}, "(−1/−2)": {"VASP_eV": 0.59, "dft_eV": 0.6}, "(−2/−4)": {"VASP_eV": 0.94, "dft_eV": 0.95, "difference_as_percent_of_the_gap": 0.4}}, "formation_energy_from_the_elements_in_mid_gap": {"VASP_eV": 0.37, "dft_eV": 0.37}, "search_by_charge": {"+2": "It found no state more than 0.05 eV lower.", "0": "It found no state more than 0.05 eV lower.", "−1": "It found no state more than 0.05 eV lower.", "−2": "It found no state more than 0.05 eV lower.", "−4": "It found no state more than 0.05 eV lower."}}, "g0w0": {"method": "Our DFT code ran G₀W₀ from r²SCAN, without spin–orbit coupling, on the host's own cell, with a k-mesh of 7×4×3, and on the defect's closed shells, with the supercell's 50 sites and one k-point. A closed shell's quasiparticle gives the level with the atoms held, and our own code corrects that for the cell's size, taking its charge as a point. VASP's energy of the relaxation that follows is added where an electron leaves, and subtracted where one arrives. A level that takes several electrons at once is the mean of its steps. These levels weren't converged in the cell's size or checked against measurements, and a d or f level can depend strongly on the functional from which G₀W₀ starts.", "host's_gap_eV": 1.04, "levels": {"(0/−1)": {"r²SCAN+rVV10's_level_as_percent_of_HSE06's_gap": 21, "G₀W₀'s_level_above_its_valence_band_eV": 0.22, "as_percent_of_its_gap": 21, "steps": [{"from_charge": 0, "to_charge": -1, "r²SCAN+rVV10's_relaxation_energy_eV": 0.2, "change_in_a_larger_supercell_eV": 0.07}]}, "(−1/−2)": {"r²SCAN+rVV10's_level_as_percent_of_HSE06's_gap": 56, "G₀W₀'s_level_above_its_valence_band_eV": 0.52, "as_percent_of_its_gap": 50, "steps": [{"from_charge": -2, "to_charge": -1, "G₀W₀'s_level_with_the_atoms_held_eV": 0.2, "r²SCAN+rVV10's_relaxation_energy_eV": 0.13}]}}}}, "HSE06": {"method": {"name": "HSE06 supercell at one k-point, with the atoms relaxed from where r²SCAN+rVV10 left them after a search in PBEsol, and corrected for its size, with r²SCAN+rVV10's changes of energy in a larger supercell of 100 atoms at four k-points", "program": "Our DFT code, after the semilocal runs in VASP 6.6.1, with our own scripts for the search, the relaxations and the size correction", "known_error": "As it's run here, against 45 measured levels of 3d metals on a site (19 in Si or Ge), this method was 0.18 eV off on average, or 16% of the gap (101% at worst), where guessing mid-gap is 24% off. Any that it didn't find in the gap (7) count as at its edge. That missed our pass mark, since it often mistook the change from one guest to another. As it's run here, 30 levels of 3d metals were 0.18 eV from measured ones on average, or 21% of their mean depth. Any that it didn't find in the gap (5) count as at its edge. For impurities of all sorts it missed our pass mark in Ge, since it lacked over a fifth of the levels and it often mistook the change from one guest to another: 30 levels were 24% of the gap off on average, and mostly too high. The tests of the method as it's run here weren't blind: the calculation, and our rules for which values count, were refined after results on those cases had been seen, though nothing was fitted to them."}, "values": {"stable_charges": null, "transition_levels": null}}, "DD-RSH-CAM": {"method": {"name": "DD-RSH-CAM supercell at one k-point, with the atoms relaxed from where r²SCAN+rVV10 left them after a search in PBEsol, and also from where the other hybrid did, and corrected for its size, with r²SCAN+rVV10's changes of energy in a larger supercell of 100 atoms at four k-points", "program": "Our DFT code, after the semilocal runs in VASP 6.6.1, with our own scripts for the search, the relaxations and the size correction", "known_error": "As it's run here, against 42 measured levels of 3d metals on a site (19 in Si or Ge), this method was 0.23 eV off on average, or 19% of the gap (89% at worst), where guessing mid-gap is 24% off. Any that it didn't find in the gap (7) count as at its edge. That missed our pass mark, since it often mistook the change from one guest to another. It gave no value for 3 more. As it's run here, 27 levels of 3d metals were 0.44 eV from measured ones on average, or 51% of their mean depth. We count that as a miss. Any that it didn't find in the gap (7) count as at its edge. It gave no value for 3 more, which may be the harder ones. For impurities of all sorts it missed our pass mark in Ge, since it lacked over a fifth of the levels and it often mistook the change from one guest to another: 30 levels were 23% of the gap off on average, and mostly too high. The tests of the method as it's run here weren't blind: the calculation, and our rules for which values count, were refined after results on those cases had been seen, though nothing was fitted to them."}, "values": {"host_band_gap_eV": 0.94, "stable_charges": null, "transition_levels": [{"charges": "+2/-1", "above_valence_band_eV": null, "below_conduction_band_eV": null}, {"charges": "-1/-2", "above_valence_band_eV": 0.85, "below_conduction_band_eV": 0.09}, {"charges": "-2/-4", "above_valence_band_eV": 0.91, "below_conduction_band_eV": 0.03}]}}}, "formation_energy_from_the_elements_in_mid_gap": {"about": "The guest comes from its element at 0 K, and any atom that it replaces returns to its own, so no compound limits their chemical potentials. The Fermi level is in the middle of HSE06's gap, and each method has its own lowest charge there. The elements have r²SCAN's structures and magnetic orders in each method, but for weak moments and moves worth under 0.05 eV, and any change that r²SCAN found in a larger supercell is added in each. Unless it's noted otherwise, the r²SCAN and rev-vdW-DF2 values are VASP's, shifted by our DFT code's difference from it on single points in r²SCAN. The HSE06 value comes from the same code and supercells as its levels, with no dispersion forces. The rev-vdW-DF2 value comes from single points in VASP on r²SCAN's structures and spins, at each charge within 0.5 eV of the lowest in r²SCAN. HSE06's and rev-vdW-DF2's formation energies haven't been checked against measurements.", "r²SCAN+rVV10": {"program": "VASP, shifted towards our DFT code", "charge": -1, "energy_eV": 0.37}, "HSE06": {"no_value": "It isn't settled in this method."}, "rev-vdW-DF2": {"program": "VASP, shifted towards our DFT code", "charge": -1, "energy_eV": 0.64}, "agreement": {"on_the_sign": "they agree", "spread_eV": 0.27, "spread_as_percent_of_the_mean_size": 53}}, "explaining_quantities": {"about": "These are for the first supercell, and the charges that came out stable, except those whose energy is only an estimate. Each functional relaxes from the last one's structure, and stops once it's predicted to gain under 8 meV more (16 in r²SCAN, after its first step), so distances may be a few hundredths of an Å off its own minimum, or still the last one's. One k-point can split bonds that should be equal, by as much as 6% for a soft centre in a narrow gap, and so a splitting of that size doesn't show a real distortion. A guest's move off its site may be false too. Orbitals are Kohn–Sham ones at the supercell's one k-point, which misses the band edges, and count from that functional's own valence-band top with no correction for the cell's charge, so they aren't transition levels. The nearest atoms needn't all be bonded.", "host_band_edges_on_r²SCAN+rVV10's_structure_with_the_mean_potentials_aligned": {"r²SCAN+rVV10": {"valence_band_top_eV": 0.0, "conduction_band_bottom_eV": 0.74}, "HSE06": {"valence_band_top_eV": -0.15, "conduction_band_bottom_eV": 0.91}}, "host_static_permittivity_in_r²SCAN_principal_values": [13.2, 77.5, 100.7], "r²SCAN+rVV10": {"moments_and_shares": "within VASP's atomic spheres", "nearest_atoms_of_the_replaced_atom_Å": {"Se": [2.53, 2.61, 2.61, 2.76, 2.76, 2.83]}, "by_charge": {"+2": {"nearest_atoms_Å": {"Se": [2.34, 2.34, 2.35, 2.37, 3.59, 3.59]}, "guest_off_its_site_Å": 0.96, "largest_move_of_a_host_atom_Å": 2.18, "the_cell's_moment_μB": 0, "highest_filled_orbital": {"eV": 0.0, "percent_on_the_guest": 18}, "lowest_empty_orbital": {"eV": 0.85, "percent_on_the_guest": 4}}, "0": {"is_settled": false, "nearest_atoms_Å": {"Se": [2.36, 2.39, 2.49, 2.55, 2.7, 3.04]}, "guest_off_its_site_Å": 0.14, "largest_move_of_a_host_atom_Å": 0.38, "the_cell's_moment_μB": 0, "highest_filled_orbital": {"eV": -0.09, "percent_on_the_guest": 6}, "lowest_empty_orbital": {"eV": 0.14, "percent_on_the_guest": 27}}, "-1": {"nearest_atoms_Å": {"Se": [2.37, 2.44, 2.44, 2.44]}, "guest_off_its_site_Å": 0.52, "largest_move_of_a_host_atom_Å": 0.39, "the_cell's_moment_μB": 1, "highest_filled_orbital": {"eV": -0.07, "percent_on_the_guest": 14}, "lowest_empty_orbital": {"eV": 0.24, "percent_on_the_guest": 36}}, "-2": {"nearest_atoms_Å": {"Se": [2.36, 2.38, 2.38, 2.59], "As": [3.36, 3.36]}, "guest_off_its_site_Å": 0.75, "largest_move_of_a_host_atom_Å": 0.43, "the_cell's_moment_μB": 0, "highest_filled_orbital": {"eV": 0.16, "percent_on_the_guest": 38}, "lowest_empty_orbital": {"eV": 1.11, "percent_on_the_guest": 2}}, "-4": {"nearest_atoms_Å": {"Se": [2.37, 2.37, 2.41, 3.36, 3.42]}, "guest_off_its_site_Å": 0.72, "largest_move_of_a_host_atom_Å": 0.74, "the_cell's_moment_μB": 0, "highest_filled_orbital": {"eV": 0.22, "percent_on_the_guest": 5}, "lowest_empty_orbital": {"eV": 1.13, "percent_on_the_guest": 1}}}}, "DD-RSH-CAM": {"moments_and_shares": "Hirshfeld's and Voronoi's, in our DFT code", "nearest_atoms_of_the_replaced_atom_Å": {"Se": [2.52, 2.6, 2.6, 2.76, 2.76, 2.82]}, "by_charge": {"+2": {"is_settled": false, "nearest_atoms_Å": {"Se": [2.39, 2.39, 2.42, 2.43, 3.61, 3.61]}, "guest_off_its_site_Å": 0.96, "largest_move_of_a_host_atom_Å": 2.21, "the_cell's_moment_μB": 0, "highest_filled_orbital": {"eV": -0.1, "percent_on_the_guest": 4}, "lowest_empty_orbital": {"eV": 1.16, "percent_on_the_guest": 1}}, "-1": {"is_settled": false, "nearest_atoms_Å": {"Se": [2.45, 2.45, 2.59, 2.59, 2.96, 2.96]}, "guest_off_its_site_Å": 0.1, "the_cell's_moment_μB": 1, "moment_on_the_guest_μB": 0.74, "highest_filled_orbital": {"eV": -0.2, "percent_on_the_guest": 0}, "lowest_empty_orbital": {"eV": 1.38, "percent_on_the_guest": 2}}, "-2": {"is_settled": false, "nearest_atoms_Å": {"Se": [2.45, 2.45, 2.45, 3.4, 3.4]}, "guest_off_its_site_Å": 0.64, "largest_move_of_a_host_atom_Å": 0.42, "the_cell's_moment_μB": 0, "highest_filled_orbital": {"eV": -0.12, "percent_on_the_guest": 7}, "lowest_empty_orbital": {"eV": 1.37, "percent_on_the_guest": 0}}, "-4": {"is_settled": false, "nearest_atoms_Å": {"Se": [2.44, 2.45, 2.47, 2.81, 3.25, 3.31]}, "guest_off_its_site_Å": 0.64, "largest_move_of_a_host_atom_Å": 0.83, "the_cell's_moment_μB": 0, "highest_filled_orbital": {"eV": 0.14, "percent_on_the_guest": 1}, "lowest_empty_orbital": {"eV": 1.42, "percent_on_the_guest": 0}}}}}, "structure": {"host": {"relaxed_in": "r²SCAN+rVV10", "relaxed_by": "our DFT code", "cell": {"a": 13.681, "b": 3.733, "c": 9.505, "beta": 94.74}, "sites": [["As", "4i", 0.1153, 0, 0.4327], ["As", "4i", 0.2954, 0, 0.8623], ["Se", "4i", 0.131, 0, 0.966], ["Se", "4i", 0.2728, 0, 0.3345], ["Se", "4i", 0.4666, 0, 0.7111]], "starting_structure": "a measured one from the Crystallography Open Database"}, "defect_in_r²SCAN+rVV10": {"supercell_vectors_Å": [[-0.808, 0.0, 9.471], [6.841, -9.333, 0.016], [6.841, 9.333, 0.016]], "the_16_nearest_atoms_from_the_guest_by_charge_Å": {"+2": [["Se", -0.23, 1.97, -1.24], ["Se", -0.23, -1.97, -1.25], ["Se", 2.03, 0.0, 1.2], ["Se", -1.64, 0.0, 1.72], ["Se", 1.64, 1.9, 2.56], ["Se", 1.64, -1.9, 2.56], ["As", 1.82, 2.19, -2.46], ["As", 1.82, -2.2, -2.46], ["As", -1.62, 0.0, -3.42], ["As", -0.83, -1.79, 3.23], ["As", -0.83, 1.79, 3.23], ["As", 0.62, 3.83, 0.54], ["As", 0.62, -3.84, 0.53], ["Se", -3.72, -1.83, -0.64], ["Se", -3.73, 1.83, -0.65], ["Se", 0.62, 0.0, -4.28]], "0, not settled": [["Se", 1.97, -0.13, -1.29], ["Se", -2.19, -0.05, 0.96], ["Se", 0.7, -1.89, 1.47], ["Se", -0.83, 1.7, -1.71], ["Se", 0.88, 1.88, 1.72], ["Se", -1.03, -1.99, -2.05], ["As", -1.42, 1.81, 2.64], ["As", -1.57, -1.89, 2.55], ["As", 1.33, 1.82, -2.76], ["As", 0.03, 3.65, 0.13], ["As", 1.18, -1.99, -2.93], ["As", -0.21, -3.83, -0.03], ["Se", -2.34, 3.64, 1.01], ["Se", -0.79, -0.05, 4.49], ["Se", 2.4, 3.62, -1.41], ["Se", 2.2, -3.78, -1.46]], "-1": [["Se", 1.69, 0.0, -1.66], ["Se", 0.54, -1.99, 1.3], ["Se", 0.54, 1.99, 1.3], ["Se", -2.36, 0.0, 0.62], ["Se", -1.27, -1.9, -2.34], ["Se", -1.27, 1.9, -2.34], ["As", -1.77, -1.85, 2.27], ["As", -1.77, 1.85, 2.27], ["As", -0.39, 3.79, -0.26], ["As", 0.97, -1.9, -3.17], ["As", -0.38, -3.79, -0.26], ["As", 0.97, 1.9, -3.17], ["Se", -0.99, 0.0, 4.17], ["Se", 2.42, 0.0, 3.59], ["Se", 4.09, -1.88, 0.65], ["Se", 4.09, 1.88, 0.66]], "-2": [["Se", 1.5, 0.0, -1.83], ["Se", 0.41, -2.01, 1.2], ["Se", 0.4, 2.01, 1.2], ["Se", -2.55, 0.0, 0.41], ["As", -1.95, -1.81, 2.05], ["As", -1.96, 1.81, 2.05], ["Se", -1.41, -1.91, -2.58], ["Se", -1.41, 1.91, -2.58], ["As", -0.5, 3.77, -0.39], ["As", -0.49, -3.77, -0.39], ["As", 0.85, -1.89, -3.37], ["As", 0.85, 1.89, -3.37], ["Se", -1.14, 0.0, 3.95], ["Se", 2.27, 0.0, 3.45], ["Se", 3.92, -1.89, 0.45], ["Se", 3.92, 1.89, 0.45]], "-4": [["Se", 1.54, -0.08, -1.8], ["Se", 0.36, 1.95, 1.31], ["Se", 0.34, -2.05, 1.23], ["Se", -2.6, -0.01, 0.59], ["Se", -1.77, 1.78, -2.23], ["Se", -1.41, -1.98, -2.41], ["As", -2.01, -1.9, 2.08], ["As", -1.96, 1.75, 2.29], ["As", -0.59, 3.67, -0.31], ["As", 0.83, -1.98, -3.25], ["As", -0.58, -3.89, -0.26], ["As", 0.9, 1.81, -3.46], ["Se", 2.21, -0.05, 3.61], ["Se", -1.07, -0.07, 4.15], ["Se", 3.83, 1.81, 0.73], ["Se", 3.84, -2.05, 0.64]]}}}, "notes": {"on all the methods": ["Charges from +4 to −4 were calculated, in a supercell of 50 atoms whose images lie 9.5 Å apart. There, at one mean-value k-point, away from Γ, VASP relaxed 188 defect structures with PBEsol, and then, with r²SCAN+rVV10, the best at each charge that the defect held. A relaxation stops, often at its first step in the second functional, once it is predicted to gain under 4 meV more in the first or 8 meV in the second (16 after its first step), and that gain is counted. One that runs out of steps may have up to 50 meV left. The size correction (after Kumagai and Oba) uses a static permittivity of 13 to 101 by axis. Of the structures in PBEsol, 80 began from random distortions on the reported site, at charges of +4, +3, +2, 0, −1, −2, −3 and −4, and 49 of these came to no usable end. Where PBEsol left other forms near the best there, the lowest few were relaxed in r²SCAN+rVV10 too. Last, eight in PBEsol began from the best structure of a nearby charge. That stage found no clearly lower state that is counted. Since the first supercell's size can decide between close structures, five more of them, at charges of 0, −1 and −4, were relaxed in r²SCAN+rVV10 in a larger one too. No clearly lower state came of that. Each of two sites of As had its own search through the charges. The numbers here are for the site As2, on which the defect costs least in r²SCAN+rVV10, to within 0.05 eV, at a charge of +2.", "An element's sites are numbered in the order in which the structure lists them.", "Every value leaves out spin–orbit coupling, which in r²SCAN+rVV10 hardly changes the host's gap.", "The host was relaxed with its symmetry kept. On a coarser k-mesh that both codes took, VASP's gap with the supercell's PAW files differs from our DFT code's in HSE06 by −0.013 eV (−1.2%), and in DD-RSH-CAM by +0.009 eV (+0.9%).", "DD-RSH-CAM's share of exact exchange comes from the electronic permittivity in r²SCAN, and wasn't made self-consistent. Fitted to the screening in the random-phase approximation on r²SCAN's bands, its inverse range is 1.22 Å⁻¹.", "The search can still miss a lower structure. In 91 settled defects of a random sample, twelve further random starting structures at each charge that they held lowered the least energy at some Fermi level by over 0.1 eV in 11, in r²SCAN's first supercell. The median of those falls was 0.4 eV (17% of the gap), and the largest 1.9 eV. Counting unstable charges too, 27 of 424 states fell by over 0.1 eV. This record's values include no such further random structures.", "To scale any error here, 0.1 eV is 9.4% of this crystal's gap in HSE06. The tests and other runs of ours that the methods' notes cite mostly used earlier builds of the programs."], "on r²SCAN+rVV10": ["Aligned by the mean electrostatic potential, HSE06's valence-band top lies 0.15 eV below r²SCAN+rVV10's, and its conduction-band bottom 0.17 eV above r²SCAN+rVV10's, whose gap is 0.74 eV with the supercell's settings. Unless it is said below, a deep level stays put while those edges move, so its depth changes by that edge's shift.", "With r²SCAN+rVV10, VASP also relaxed the states that are stable or nearly so in a larger supercell, of 100 atoms whose images lie 13.7 Å apart, and corrected them likewise. That changed their energies by +0.44 eV at +3, +0.37 eV at +2, +0.18 eV at 0, +0.25 eV at −1, +0.43 eV at −2, +0.52 eV at −3 and +0.50 eV at −4. In that cell they and the perfect crystal were last relaxed with four k-points in place of one, which by itself changed their energies by up to 0.07 eV, except that a state with a trapped or a widely spread carrier kept one, and takes that change from a state without it. One more state was run in that cell, but at a charge of +4, a carrier that was held in the first cell didn't stay localised there by our test, which can be too strict, so its energy is less sure. The results include those changes, while the structures and the relaxation that follows a capture are the first cell's. Any other charge takes the change of the nearest one that was repeated. Counting from the valence-band top, the first cell alone gave (+2/−1) at 0.23 eV; (−1/−2) at 0.41 eV; (−2/−4) at 0.91 eV. A still larger cell might move (−1/−2) and the formation energy by up to as much again, either way.", "The level (+2/0) takes more than one electron at once, and there the charge +1 lies at most 0.16 eV higher (which is what a free hole adds to the charge of 0), so the size of any negative U isn't known. The level (−2/−4) takes more than one electron at once (negative U), and there the charge −3 lies 0.31 eV higher.", "At a charge of −2, it has 4 Se at 2.36 to 2.59 Å, where As had 6 Se at 2.53 to 2.85 Å (of which 2 Se are now 3.51 Å away), and lies 0.8 Å off the site. At a charge of 0, it has 5 Se at 2.36 to 2.70 Å, where As had 6 Se at 2.53 to 2.85 Å (of which 1 Se is now 3.04 Å away). At a charge of +2, it has 4 Se at 2.34 to 2.37 Å, where As had 6 Se at 2.53 to 2.85 Å (of which 2 Se are now 3.59 Å away), and lies 1.0 Å off the site, and one Se atom has moved 2.2 Å towards the defect's site, and two Se have formed a bond of 2.37 Å.", "At a charge of +4 it or the atoms near it can rearrange, but the best such structure that was found misses being stable by 0.16 eV where it comes nearest: it has 5 Se at 2.38 to 2.58 Å, where As had 6 Se at 2.53 to 2.85 Å (of which 1 Se is now 3.56 Å away), and lies 0.6 Å off the site, and one Se atom has moved 2.0 Å off its site, and two Se have formed a bond of 2.33 Å.", "At a charge of −2 the defect can capture a hole from the valence-band top, which frees 0.60 eV. The atoms then move, by 3.1 amu^½ Å in mass-weighted distance, and give 0.13 eV to phonons. Of that relaxation, 0.04 eV is the correction for the cell's size, mostly for the ions' polarisation beyond it. The motion and its forces are only those within the cell. Any error in HSE06's gap passes into these energies. With the atoms held, the captured hole's level lies near its band as the supercell's own run has that, which needn't be at the edge from which these energies count. So it may be mixed with that band's states, which would weaken the forces, and the phonons' energy, the Huang–Rhys factor and any emission's width aren't settled. This isn't the light of a transition within Cu's own d or f shells, which wasn't calculated. In our tests of an earlier version of this method in GaN, emission peaks were 0.15 to 0.9 eV too low, or 4 to 26% of its gap. In r²SCAN+rVV10 a larger supercell with four k-points makes the relaxation energy 77% higher. Neither cell's value is known to be right. This capture's own is the first cell's, so it and the distance, Huang–Rhys factor, barrier and emission that go with it can't be trusted. The zero-phonon line doesn't depend on it.", "Where Cu has a partly filled d or f shell, its levels are less sure, since r²SCAN misplaces such a shell. The spin isn't settled, since in the first supercell, with two unpaired electrons the charge of 0 lies only about 0.04 eV higher than with none. That near the valence-band top, and at so high a charge, (+2/0) may not lie in the gap at all, given the error of the correction for the cell's size. That near the conduction-band bottom, and at so high a charge, (−2/−4) may not lie in the gap at all, given the error of the correction for the cell's size. No sure result came of the search for a distortion that traps a hole at a charge of −4, so a lower state at a charge of −3 may have been missed.", "The levels on the other site are only for information, and are from r²SCAN+rVV10's energies in the first supercell, counted from HSE06's valence-band top. On As1 it costs 0.27 eV more in mid-gap, and has (0/−1) at 0.11 eV; (−1/−2) at 0.27 eV; (−2/−4) at 0.80 eV.", "These numbers aren't settled, and are only for information. With the Fermi level at the valence-band top, the formation energy came out at 0.67 eV at a charge of +4.", "With the Fermi level less than 0.23 eV below the conduction-band bottom its energy is below zero, so it would form until it had pushed the Fermi level back.", "At a charge of +3, where it isn't stable, the last carriers may be the band's own, which only so small a cell holds near the defect. The level (−2/−4) lies inside r²SCAN's own conduction band, and would leave the gap if it moved with that edge to HSE06's.", "The chemical potentials rest on energies at 0 K in r²SCAN+rVV10, by our DFT code, of the elements, the host and any competing phases, each relaxed within its symmetry and searched for lower magnetic states in small cells. Those phases were picked from lists of known and predicted crystals by earlier calculations and learned potentials' estimates, so one may have been missed. Unmeasured cells that seem to be only the host with a little of the guest weren't counted.", "The potentials depend on a compound of which our lists have no measured structure. If it isn't really so stable, the defect would usually cost less.", "Only the nearest neighbours are listed, so longer bonds may be left out."], "on HSE06": ["Our DFT code then relaxed the perfect cell and ten of the defect's structures in HSE06, on the same lattice but without dispersion forces. The perfect cell's atoms moved by up to 0.03 Å, which gained 0.09 eV, and the defect's structures were given the same moves beforehand. The valence-band top and the gap of 1.02 eV are HSE06's by our DFT code for the crystal's own cell, whose atoms were relaxed likewise, but on a k-mesh and with its symmetry kept. That narrowed the gap by 0.04 eV.", "At each structure's end our DFT code searched for a lower electronic state, with the net spin free. The atoms were held in that search, so it can miss a state that is lower only once they have moved. For the states that count it found none more than 0.03 eV lower.", "With r²SCAN+rVV10, VASP also relaxed the states that are stable or nearly so in a larger supercell, of 100 atoms whose images lie 13.7 Å apart, and corrected them likewise. That changed their energies by +0.44 eV at +3, +0.37 eV at +2, +0.18 eV at 0, +0.25 eV at −1, +0.43 eV at −2, +0.52 eV at −3 and +0.50 eV at −4. In that cell they and the perfect crystal were last relaxed with four k-points in place of one, which by itself changed their energies by up to 0.07 eV, except that a state with a trapped or a widely spread carrier kept one, and takes that change from a state without it. One more state was run in that cell, but at a charge of +4, a carrier that was held in the first cell didn't stay localised there by our test, which can be too strict, so its energy is less sure. HSE06 wasn't run in that cell, and its energies at those charges are given the same changes. A still larger cell might move a level by up to as much again, either way. Any other charge takes the change of the nearest one that was repeated.", "Its levels in HSE06 aren't settled, since not every run finished soundly.", "Counting from the valence-band top, the study from r²SCAN+rVV10's energies, in HSE06's gap of 1.06 eV on r²SCAN's structure, has (+2/0) at 0.16 eV; (0/−1) at 0.22 eV; (−1/−2) at 0.60 eV; (−2/−4) at 0.95 eV.", "These further numbers aren't settled. A state at a charge of −4 isn't counted, since in the hybrid even the atoms far from the defect moved a long way. If it is counted, then by HSE06's own states, at +4, +3, +2, 0, −1, −2, −3 and −4, (+2/−1) lies 0.31 eV above the valence-band top, (−1/−2) lies 0.50 eV above the valence-band top and (−2/−4) lies 0.06 eV below the conduction-band bottom."], "on DD-RSH-CAM": ["Our DFT code then relaxed the perfect cell and 13 of the defect's structures in DD-RSH-CAM, on the same lattice but without dispersion forces. The perfect cell's atoms moved by up to 0.02 Å, which gained 0.05 eV, and the defect's structures were given the same moves beforehand. The valence-band top and the gap of 0.94 eV are DD-RSH-CAM's by our DFT code for the crystal's own cell, whose atoms were relaxed likewise, but on a k-mesh and with its symmetry kept. That narrowed the gap by 0.02 eV. DD-RSH-CAM's share of exact exchange falls from 100% at short range to 6% at long range, which is the inverse of the crystal's electronic permittivity, and is half way between at 0.4 Å.", "At each structure's end our DFT code searched for a lower electronic state, with the net spin free. The atoms were held in that search, so it can miss a state that is lower only once they have moved. At a charge of +4 it found a state 0.03 eV lower, with a net moment of 0.0 μB, which isn't counted, since a carrier is in a band or a wide orbital there, which gains too much by exchange with itself in so small a cell. At a charge of 0 it found a state 0.31 eV lower, with a net moment of 0.0 μB, which isn't counted, since a carrier is in a band or a wide orbital there, which gains too much by exchange with itself in so small a cell.", "At a charge of +4 the defect was also relaxed from the structure and spin that it has in HSE06, which gave the state that counts, whose gain on relaxing is from there. At a charge of 0 the defect was also relaxed from the structure and spin that it has in HSE06, which gave the state that counts, whose gain on relaxing is from there. At a charge of −1 the defect was also relaxed from the structure and spin that it has in HSE06, which gave no clearly lower state that it holds tightly.", "With r²SCAN+rVV10, VASP also relaxed the states that are stable or nearly so in a larger supercell, of 100 atoms whose images lie 13.7 Å apart, and corrected them likewise. That changed their energies by +0.44 eV at +3, +0.37 eV at +2, +0.18 eV at 0, +0.25 eV at −1, +0.43 eV at −2, +0.52 eV at −3 and +0.50 eV at −4. In that cell they and the perfect crystal were last relaxed with four k-points in place of one, which by itself changed their energies by up to 0.07 eV, except that a state with a trapped or a widely spread carrier kept one, and takes that change from a state without it. One more state was run in that cell, but at a charge of +4, a carrier that was held in the first cell didn't stay localised there by our test, which can be too strict, so its energy is less sure. DD-RSH-CAM wasn't run in that cell, and its energies at those charges are given the same changes. A still larger cell might move a level by up to as much again, either way. Any other charge takes the change of the nearest one that was repeated.", "As the Fermi level rises through the gap, the defect's charge seems to go from +2 to −1, then −2, then −4. (+2/−1) isn't settled: at a charge of 0, a further hole may well be held like the one before it, but this method can't show by how much. The charge of +2 may not be stable at all, since the state at a charge of 0 may lie lower. (−1/−2) lies 0.85 eV above the valence-band top and 0.09 eV below the conduction-band bottom. (−2/−4) lies 0.91 eV above the valence-band top and 0.03 eV below the conduction-band bottom. It takes more than one electron at once (negative U), and there the charge −3 lies 0.37 eV higher.", "Counting from the valence-band top, the study from r²SCAN+rVV10's energies, in HSE06's gap of 1.1 eV, has (+2/0) at 0.16 eV; (0/−1) at 0.22 eV; (−1/−2) at 0.60 eV; (−2/−4) at 0.95 eV. That puts (+2/0) 0.90 eV, (0/−1) 0.84 eV, (−1/−2) 0.47 eV and (−2/−4) 0.12 eV below HSE06's conduction-band bottom.", "At a charge of −1, with one unpaired electron and 74% of the atoms' spin on one Cu, it has 6 Se at 2.45 to 2.96 Å, where As had 6 Se at 2.52 to 2.84 Å. At a charge of −4, it has 4 Se at 2.44 to 2.81 Å, where As had 6 Se at 2.52 to 2.84 Å (of which 2 Se are now 3.25 to 3.31 Å away), and lies 0.6 Å off the site, and 2 As atoms have moved 0.7 to 0.8 Å towards the defect's site. At a charge of +2, it has 4 Se at 2.39 to 2.43 Å, where As had 6 Se at 2.52 to 2.84 Å (of which 2 Se are now 3.61 Å away), and lies 1.0 Å off the site, and one Se atom has moved 2.2 Å off its site, and two Se have formed a bond of 2.35 Å.", "At a charge of +4 it can rearrange, but the best such structure that was found misses being stable by 0.39 eV where it comes nearest: it has 5 Se at 2.40 to 2.67 Å, where As had 6 Se at 2.52 to 2.84 Å (of which 1 Se is now 3.72 Å away), and lies 0.8 Å off the site, and one Se atom has moved 2.0 Å off its site, and two Se have formed a bond of 2.28 Å.", "In DD-RSH-CAM some of the charge is in a band at a charge of +3, so that state is left out.", "The defect's own relaxation in DD-RSH-CAM gained 0.03 eV at +4, 0.08 eV at +2, 0.05 eV at 0, 0.16 eV at −1, 0.11 eV at −2, 0.12 eV at −3 and 0.14 eV at −4.", "The following capture's numbers are only for information, and aren't settled, since one of its two states isn't counted as stable. At a charge of −4 the defect can capture a hole from the valence-band top, which frees 0.53 eV. Its luminescence isn't settled, since with the atoms held the charge of −3 didn't stay on the defect, so these numbers are only for information. The atoms then move, by 5.3 amu^½ Å in mass-weighted distance, and give 0.18 eV to phonons, so the emission peaks at 0.35 eV. By the forces that set off that motion, the phonons' mean energy is 15 meV, and so the Huang–Rhys factor is 12. That makes the band 0.12 eV wide at half its height in the cold, and 0.23 eV at 300 K. The two states' parabolas cross 0.17 eV up, which is the classical barrier to capture without light. Any error in DD-RSH-CAM's gap passes into these energies. This capture is at the level (−3/−4), 0.53 eV above the valence-band top and 0.40 eV below the conduction-band bottom. That isn't among the levels above, since the state at a charge of −3 misses being stable by 0.37 eV where it comes nearest. In that state, with one unpaired electron and 61% of the atoms' spin on two As and two Se, it has 4 Se at 2.45 to 2.70 Å, where As had 6 Se at 2.52 to 2.84 Å (of which 2 Se are now 3.31 to 3.38 Å away), and lies 0.7 Å off the site.", "Where Cu has a partly filled d or f shell, its levels are less sure, since its starting structures and spins come from semilocal functionals, and a hybrid too can misplace such a shell. That near the conduction-band bottom, and at so high a charge, (−1/−2) and (−2/−4) may not lie in the gap at all, given the error of the correction for the cell's size. No sure result came of the search for a distortion that traps a hole at a charge of −4, so a lower state at a charge of −3 may have been missed.", "The levels on the other site are only for information, and are from r²SCAN+rVV10's energies in the first supercell, counted from HSE06's valence-band top. On As1 it costs 0.27 eV more in mid-gap, and has (0/−1) at 0.11 eV; (−1/−2) at 0.27 eV; (−2/−4) at 0.80 eV.", "These further numbers aren't settled. Another state at a charge of 0 isn't counted, since some of the charge is in a band. If it is counted, then by DD-RSH-CAM's own states, at +4, +3, +2, 0, −1, −2, −3 and −4, (+2/0) lies 0.08 eV above the valence-band top, and (0/−1) lies 0.09 eV above the valence-band top. The energy of so spread a hole depends on the cell. At its one k-point, the perfect crystal's highest filled level lies 0.16 eV below the valence-band top, and the hole gains up to 0.10 eV by exchange with itself.", "Only the nearest neighbours are listed, so longer bonds may be left out."]}, "run_times": ["HSE06 single point, with a search for lower states, in our DFT code (50 atoms): 225 s on 8 vCPUs (AMD EPYC).", "HSE06 relaxation, with a search for lower states, in our DFT code, 12 runs (50 atoms): 199 to 2,314 s each on 8 vCPUs (AMD EPYC, Intel Xeon).", "HSE06 band edges of the host in our DFT code, 2 runs (10 atoms): 55 to 75 s each on 16 vCPUs (Intel Xeon).", "HSE06 relaxation of the host's own cell in our DFT code (10 atoms): 69 s on 8 vCPUs (AMD EPYC).", "DD-RSH-CAM single point, with a search for lower states, in our DFT code, 2 runs (50 atoms): 392 to 1,152 s each on 8 vCPUs (Intel Xeon).", "DD-RSH-CAM relaxation, with a search for lower states, in our DFT code, 15 runs (50 atoms): 238 to 4,286 s each on 8 vCPUs (AMD EPYC, Intel Xeon).", "DD-RSH-CAM band edges of the host in our DFT code, 2 runs (10 atoms): 70 to 75 s each on 16 vCPUs (AMD EPYC, Intel Xeon).", "DD-RSH-CAM relaxation of the host's own cell in our DFT code (10 atoms): 66 s on 8 vCPUs (AMD EPYC).", "r²SCAN+rVV10 single point, with a search for lower states, in our DFT code, 6 runs (50 atoms): 43 to 120 s each on 8 vCPUs (AMD EPYC, Intel Xeon).", "r²SCAN+rVV10 single point of a reference in our DFT code, 2 runs (1 to 2 atoms): 3 to 7 s each on 8 vCPUs (AMD EPYC, Intel Xeon).", "G₀W₀ of the host in our DFT code (10 atoms): 166 s on 16 vCPUs (Intel Xeon).", "G₀W₀ of a doped supercell in our DFT code, 2 runs (50 atoms): 71 to 82 s each on 16 vCPUs (AMD EPYC)."]}